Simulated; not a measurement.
{"formula": "SrCa(OH)2Cl2", "space_group": "P3m1", "property": "band gap", "method": {"name": "HSE06, without phonons or spin–orbit coupling, but for the values that name the coupling", "program": "dft"}, "values": {"band_gap_eV": 6.69, "gap_type": "direct", "valence_top_at": "Γ", "conduction_bottom_at": "Γ", "least_direct_gap_eV": 6.69, "band_gap_with_spin_orbit_eV": 6.66}, "structure": {"cell": {"a": 4.013, "c": 9.857}, "sites": [["Sr", "1a", 0, 0, 0], ["Ca", "1b", "1/3", "2/3", 0.4997], ["O", "1c", "2/3", "1/3", 0.4401], ["O", "1c", "2/3", "1/3", 0.9263], ["H", "1c", "2/3", "1/3", 0.3421], ["H", "1c", "2/3", "1/3", 0.8283], ["Cl", "1a", 0, 0, 0.6783], ["Cl", "1b", "1/3", "2/3", 0.1946]], "relaxed_in": "r²SCAN", "starting_structure": "a calculated one from the Open Quantum Materials Database"}, "ground_state": {"method": "r²SCAN", "program": "dft", "energy_above_hull_meV_per_atom": 13, "band_gap_eV": 5.88, "magnetic_order": "none"}, "notes_on_the_results": {"notes": ["The gap with spin–orbit coupling is HSE06's, less the 0.03 eV that the coupling takes from the gap in r²SCAN on this structure."], "on_the_method": {"known_error": "In our tests on 19 crystals other than halides to which it gave over 6 eV, HSE06 missed the measured gap, mostly an edge of absorption, by 0.65 eV on average, and was usually too narrow."}}, "run_times": {"this_property": ["HSE06 single point with band energies (8 atoms, 50 k-points, bands at 5 k-points): 13 s on 16 vCPUs (Intel Xeon).", "r²SCAN+SOC single point with band energies (8 atoms, 72 k-points, with a search for the band edges over many further k-points): 12 s on 16 vCPUs (Intel Xeon).", "Together these used 6.7 vCPU-minutes.", "Of these, the runs added for a study of the band edges with spin–orbit coupling (methods run: r²SCAN+SOC) used 3.2 vCPU-minutes.", "A calculation may also rest on runs that weren't added for it."]}}